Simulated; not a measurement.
{"formula": "AgBi2SbO6", "space_group": "R3", "property": "spontaneous polarisation and its reversal", "method": {"name": "r²SCAN, by the Berry phase along a path from a relaxed non-polar structure, at 0 K", "program": "The DFT code, with our own scripts for that structure, the path, the branch and the barrier", "known_error": "In our tests on 22 ferroelectric phases, the polarisation at 0 K was typically 28% from the one measured at finite temperature and usually too high, by half or more in all five with barriers under 5 meV per atom. At worst it was 6.6 times the measured one in SrBi₂Ta₂O₉ and 3.5 times in Sn₂P₂S₆, or 1.9 and 2.3 times other published values, which we took up only after seeing those misses. No measurement tests the barrier or the field."}, "notes": ["The polarisation is the change from the reference, a non-polar structure halfway to the reversed crystal, on the one branch that the Berry phase follows over 7 points of a path from there to the crystal, which are interpolated and not relaxed. It is the charge that this route carries, and one that moves other atoms, or turns whole molecules, can give another size or the opposite sign.", "The reference was relaxed with its symmetry held, and is given with its own axes, origin and order of sites.", "The shifts of the crystal's sites run from the reference to the crystal, and are measured from the mean of the O atoms.", "The ideal field comes from the path's steepest slope of the energy against the polarisation, with the whole crystal turning over at once. Real crystals switch at far lower fields, by moving the walls between domains, if they don't break down first.", "Of four far references that were found, DFT was given only the two that a learned potential, PET-OMat, chose after relaxing each itself. No value here is the potential's.", "References were sought only in the crystal's primitive cell. An antipolar order that needs a larger cell wasn't tried, and could lie far lower, even below the crystal.", "Where a cation has a lone pair, as Pb, Bi and Sn can, r²SCAN can greatly overstate the polar distortion, as it did in PbTiO₃ and Sn₂P₂S₆.", "The values leave out spin–orbit coupling.", "The remaining notes are on the crystal's structure and ground state.", "r²SCAN puts Cu's and Ag's filled d levels too high, so such a compound's gap is typically 0.8 to 1.5 eV too narrow, and can close.", "With spin–orbit coupling a gap in r²SCAN is usually too narrow, so it needn't be nearer the real one than the gap without."], "caution": "Some of these results are doubtful; see the notes after them.", "structure": {"cell": {"a": 5.919, "c": 14.529}, "sites": [["Ag", "3a", 0, 0, 0], ["Bi", "3a", 0, 0, 0.2413], ["Bi", "3a", 0, 0, 0.7535], ["Sb", "3a", 0, 0, 0.4536], ["O", "9b", -0.003, 0.7442, 0.3583], ["O", "9b", 0.0143, 0.4111, 0.1855]], "relaxed_in": "r²SCAN", "starting_structure": "a calculated one from the Alexandria database"}, "values": {"spontaneous_polarisation_μC_per_cm2": 96.5, "switching_barrier_upper_bound_meV_per_atom": 126, "polar_well_depth_upper_bound_meV_per_atom": 8.8, "ideal_switching_field_upper_bound_MV_per_cm": 55.4, "its_components_along_the_axes_μC_per_cm2": {"c": 96.5}, "quanta_between_branches_μC_per_cm2": {"c": 158}, "shifts_along_the_polarisation_Å": {"Ag": 0.89, "Bi1": 0.35, "Bi2": 1.36, "Sb": 0.22, "O1": 0.18, "O2": -0.18}, "reference_band_gap_eV": 2.45, "reference_energy_above_the_crystal_meV_per_atom": 8.8, "reference_structure": {"space_group": "R-3", "cell": {"a": 6.114, "c": 13.761}, "sites": [["Ag", "3a", 0, 0, 0], ["Bi", "6c", 0, 0, 0.279], ["Sb", "3b", 0, 0, 0.5], ["O", "18f", 0.0217, 0.261, 0.5929]]}}, "ground_state": {"method": "r²SCAN", "program": "dft", "energy_above_hull_meV_per_atom": 71, "magnetic_order": "none"}, "notes_on_the_results": {"notes": ["The path has a hump, 44% of the way from the crystal to the reference. It may be far smaller or absent on a better path, and another route could be easier. Without the hump, the barrier would be the reference's own height.", "The path has a gap at every point that was calculated.", "Another reference, in space group R32, lies 301 meV per atom above the crystal. Its unrelaxed path's barrier is 301 meV per atom. By that route the polarisation would be 61.9 μC/cm² along −c, since other atoms end in other places, and so more or less charge is carried across the crystal.", "The search went on to far references, which take a large shear, or a shift of over 1.2 Å for some atom or 0.56 Å as a root mean square. Their paths' values are printed only for comparison, since a real crystal may well not switch by so long a route.", "A far one, in space group R32, lies 182 meV per atom above the crystal. Its unrelaxed path's barrier is 325 meV per atom, and it carries 96.5 μC/cm².", "A far one, in space group P-1, lies 305 meV per atom above the crystal. Its unrelaxed path's barrier is 479 meV per atom, and it carries 61.9 μC/cm²."]}, "run_times": {"this_property": ["r²SCAN relaxation, 4 runs (10 atoms, 4×4×4 k-mesh): from 16 s (10 steps) to 23 s (11 steps) on 4 vCPUs (AMD EPYC), summing to 72 s.", "r²SCAN relaxation, 3 runs (10 atoms): from 7 s (245 k-points, 2 steps) to 17 s (4×4×4 k-mesh, 15 steps) on 16 vCPUs (AMD EPYC), summing to 31 s.", "r²SCAN single point, 2 runs (10 atoms): 13 s (6×6×6 k-mesh) and 15 s (7×7×7 k-mesh) on 4 vCPUs (AMD EPYC).", "r²SCAN single point (10 atoms, 288 k-points): 12 s on 16 vCPUs (AMD EPYC).", "r²SCAN single point with band energies, 10 runs (10 atoms): from 8 s (4×4×4 k-mesh, bands at 15 k-points) to 20 s (4×4×4 k-mesh, bands at 61 k-points) on 4 vCPUs (AMD EPYC), summing to 2.2 min.", "r²SCAN single point with band energies (10 atoms, 80 k-points, bands at 202 k-points): 10 s on 16 vCPUs (AMD EPYC).", "r²SCAN single point with Berry-phase polarisation, 23 runs (10 atoms): from 9 s (5×5×5 k-mesh) to 37 s (8×8×8 k-mesh) on 4 vCPUs (AMD EPYC), summing to 6.1 min.", "r²SCAN single point with Berry-phase polarisation, 11 runs (10 atoms): from 10 s (8×8×8 k-mesh) to 18 s (7×7×7 k-mesh) on 16 vCPUs (AMD EPYC), summing to 2.9 min.", "The learned potential PET-OMat, screening of polarisation-switching paths (10 atoms, 4 paths): 16 s on 4 vCPUs (Intel Xeon).", "Together these used 1.7 vCPU-hours."]}}